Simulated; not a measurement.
{"step": "MoO2(acac)2* → MoO2(CH3C(O)CC(CH3)O)(acac)* + H*", "covered_by": "NH*, 8 in the cell, or 4.6 a nm²", "abbreviations": {"acac": "acetylacetonate, C5H7O2"}, "face": "Mo(110)", "about": "Part of a network of reactions for the thermal atomic layer deposition of Mo on itself. The slab was cut from the crystal at rev-vdW-DF2's lattice (a = 3.149 Å), and is 6.7 Å thick, with its lowest 50% of atoms held. In rev-vdW-DF2's tests of this slab with Cl, CO and an adatom, a finer k-mesh than the energies' moved an energy of adsorption by up to 0.03 eV (1.5%), a wider cell (where the site was the same) by 0.02 eV (0.8%), and more held layers by 0.02 eV (0.9%), where the percentages are of those energies' mean size. ", "method": "Plane-wave PAW DFT in our DFT code. rev-vdW-DF2 made the structures and vibrations, from starts that learned potentials proposed, and r²SCAN+rVV10, optB88-vdW and RPBE are single points on those structures. optB88-vdW is close kin to rev-vdW-DF2, so their agreement shows little. RPBE has no dispersion, so it binds large fragments too weakly, to the slab and to each other. A star marks what is adsorbed. Energies are electronic, with no zero-point energy unless they say so. PET-MAD ran with D3 dispersion. The slab is Mo100, with its lowest 50 atoms held, in a cell of 1.75 nm² by 25 Å, with a dipole correction. Its k-mesh is 2×2 shifted for structures and 3×3 for energies, which are extrapolated from a Gaussian smearing of 0.2 eV. Each energy had a search for lower electronic states. rev-vdW-DF2's also tested for a magnet, and the other methods have spin only where it found one. In a bond or a structure the slab's atoms are marked (s) and the layer's (l), and z is from the slab's highest atom under the layer alone. Atoms count as bonded within 1.22 times the sum of their covalent radii plus 0.1 Å, and hollows of different stacking aren't told apart. Wavenumbers are with the slab held still, so by the reduced mass the stretch of a bond to one of its atoms is too low, by up to about half where that atom is much the lighter. The layer is held still too, so the stretch of a heavy atom's bond to one of its light atoms can be several times too low. The layer's copies are spectators, and whatever the equation names is added to them. Every structure has that same count, which stay whole on the slab but are arranged anew, and its energy is taken against the layer alone, as its own search arranged it, which needn't be the lowest way. What is added can squeeze the spectators into the rest of a small cell, which can cost more than on a wide face at this coverage. Only a metal atom that is added, bare or in a complex, may bond to spectators, and not if one of its ligands is their like. Any other bond to one counts as another species, and so as another step. Whether such a layer would form, or last at a process's temperature, isn't tested here. Each reactant and product is at its lowest found, in a cell of its own with the whole layer. But MoO2(acac)2* was sought by landing the free molecule, so a lower form may lie behind a barrier. A path may pass through such a form, and the values still count from the given one.", "the_layer_alone_in_rev-vdW-DF2": {"copies_by_their_bonds": {"N to 3 Mo": 6, "N to 4 Mo": 2}}, "search": "The learned potential PET-MAD began 18 scans and 40 guesses with the bonds half made, tried tops in 64 further arrangements of the spectators, and refined the lowest. DFT tried 3 of its lowest paths, and a lower one may exist. Moves between sites, of the spectators too, are taken to be faster than the step.", "known_errors": ["Against 15 barriers of small molecules on Ru, Rh, Ir and NiAl, derived from measurements (three are those of functionals that match molecular beams, one of them RPBE), the mean absolute error was 0.41 eV (46% of the mean size) in rev-vdW-DF2, 0.50 (55%) in r²SCAN+rVV10, 0.35 (39%) in optB88-vdW and 0.16 (18%) in RPBE. On average rev-vdW-DF2 put the 7 from the gas 0.56 eV (77%) too low, the 5 splittings on the surface 0.29 eV (31%) too low and the 3 recombinations 0.28 eV (22%) too high. In rev-vdW-DF2, 29 differences between them of over 0.2 eV (0.87 on average) were 58% off, and 86% had the right sign. So rev-vdW-DF2 missed our pass mark (0.2 eV and 25%, with differences under 50% off and 85% right in sign). RPBE met it. Trends between faces are barely tested. No measured case had a halogen, a precursor or a large ligand, or was on Mo or a silicide.", "In all 26 whole reactions that were checked against tabulated enthalpies (of metal halides, carbonyls and RuO₄), all four methods put the way from the gaseous precursor to the film too far uphill, by a mean 1.6 to 1.9 eV a molecule (47% to 57% of the mean size). Their spread doesn't show this error, and how it's shared among the steps is unknown.", "That check is of clean faces. Among spectators only two values were checked, water's binding among O on Ru and CO's barrier to burning among O on Rh (with 0.44 of a layer, against the measured 0.5), and the mean absolute error was 0.18 eV (20% of the mean size) in rev-vdW-DF2, 0.33 (37%) in r²SCAN+rVV10, 0.18 (21%) in optB88-vdW and 0.27 (30%) in RPBE. These are too few for a pass.", "A lower arrangement may exist. A fragment that is no step's reactant has seldom had such a start.", "Of 161 random states and tops on covered faces, a search twice as long from another seed found one lower by over 0.1 eV for 29 (18%), by 1.12 eV at most, and only a higher one for 25. It found one for 1 of the 2 that had none.", "In 14 random cases with no spin in the narrower cells, VASP's r²SCAN+rVV10 gave the saddles' heights over their two ends within 0.008 eV of this program's on average (1.0% of their mean size), and 0.04 eV at worst."], "outcome": "The top is a saddle that was converged on DFT's forces, with a negative curvature along its mode. DFT relaxations from its two sides gave the structures before and after it. Those could stop at 0.05 eV/Å, so either may be a shelf and no true minimum.", "top_above_the_reactants_eV": {"covered": {"rev-vdW-DF2": 0.63, "r²SCAN+rVV10": 0.7, "optB88-vdW": 0.73, "RPBE": 0.68, "range": "0.10 eV, 15% of their mean size (0.10 eV without RPBE)"}, "clean": {"r²SCAN+rVV10": 0.68, "optB88-vdW": 0.68, "RPBE": 0.7}}, "top_above_the_free_molecule_eV": {"covered": {"rev-vdW-DF2": -4.87, "r²SCAN+rVV10": -5.45, "optB88-vdW": -4.77, "RPBE": -1.25, "range": "4.20 eV, 103% of their mean size (0.68 eV without RPBE)", "signs": "agree"}, "clean": {"rev-vdW-DF2": -5.41, "r²SCAN+rVV10": -5.99, "optB88-vdW": -5.27, "RPBE": -2.04}}, "rise_of_the_top_from_the_clean_face_eV": {"rev-vdW-DF2": 0.54, "r²SCAN+rVV10": 0.54, "optB88-vdW": 0.5, "RPBE": 0.79, "range": "0.29 eV, 49% of their mean size (0.04 eV without RPBE)", "signs": "agree"}, "entrance": "PET-MAD pressed the molecule through the layer onto the slab and lifted it off in several ways, and DFT relaxed only the highest point of the lowest one or two, with the height of its centre held and springs that keep its bonds from stretching far, which can raise it. A point whose layer then moved by over 0.8 Å is passed over, so the easiest way in may be lower. It lay 3.3 Å from the slab, and at -0.74 eV against the free molecule in rev-vdW-DF2. So no clear barrier over the gas was seen, but the potential may hide one further in. The layer moved by up to 0.4 Å in that relaxation, so a point further in may lie higher.", "rates": {"about": "By transition-state theory, at kT/h over the highest in free energy of the top and the two sides, with no tunnelling, diffusion or count of equivalent paths. Where two fragments meet, a constant is per site, and is to be multiplied by both coverages. The adsorbate's atoms vibrate harmonically on a rigid slab, with imaginary modes and those under 50 cm⁻¹ raised to that, which understates the entropy of what is loosely bound. They leave out the layer's own vibrations and the entropy of its arrangements. The products apart have no energy here, so no rise to them is counted.", "°C": [200, 300, 400], "forward": {"rev-vdW-DF2_zero_point_change_to_the_top_eV": -0.18, "rev-vdW-DF2_prefactor_over_the_top_at_300_°C_per_s": "8.1e+12", "log10_rate_constant_per_s": {"rev-vdW-DF2": [8.1, 9.0, 9.6], "r²SCAN+rVV10": [7.3, 8.3, 9.1], "optB88-vdW": [7.0, 8.1, 8.9], "RPBE": [7.5, 8.5, 9.2], "range": [1.1, 0.9, 0.7], "range_without_RPBE": [1.1, 0.9, 0.7]}}, "from_the_gas": {"about": "Of an ideal gas that is trapped at every collision, and then either leaves or takes this step, on 15 sites a nm². It assumes a free way to where the path begins, which may be a ready hole in the layer, so the real chance may be orders of magnitude lower.", "collisions_per_site_and_s_at_10_Pa": [4500.0, 4100.0, 3700.0], "log10_chance_per_collision_if_the_way_in_is_free": {"rev-vdW-DF2": [0.0, 0.0, 0.0], "r²SCAN+rVV10": [0.0, 0.0, 0.0], "optB88-vdW": [0.0, 0.0, 0.0], "RPBE": [0.0, 0.0, 0.0], "range": [0.0, 0.0, 0.0], "range_without_RPBE": [0.0, 0.0, 0.0]}}}, "in_rev-vdW-DF2": {"apart": {"MoO2(acac)2*": "Mo to 4 Mo; C to 2 Mo (×2); O to 1 Mo; O to 3 Mo (×2)"}, "along_the_path": {"before": {"eV_against_the_top_on_the_structures_mesh": -0.6, "parting_C8–H9_Å": 1.14, "bonded": "Mo to 4 Mo; C to 2 Mo; H to 1 Mo; C to 1 Mo; O to 1 Mo; O to 3 Mo (×2)"}, "top": {"eV_against_the_top_on_the_structures_mesh": 0.0, "parting_C8–H9_Å": 1.58, "bonded": "Mo to 4 Mo; C to 3 Mo; H to 2 Mo; C to 1 Mo; O to 1 Mo; O to 3 Mo (×2)"}, "after": {"eV_against_the_top_on_the_structures_mesh": -1.07, "parting_C8–H9_Å": 2.93, "bonded": "Mo to 4 Mo; C to 3 Mo; H to 3 Mo; C to 1 Mo; O to 1 Mo; O to 3 Mo (×2)"}}, "at_the_top": {"bonds_to_the_slab_Å": {"Mo1–Mo(s)": [2.6, 2.9, 3.0, 3.27], "C8–Mo(s)": [2.26, 2.35, 2.4], "H9–Mo(s)": [1.92, 2.16], "C10–Mo(s)": [2.17], "O15–Mo(s)": [2.05], "O30–Mo(s)": [2.05, 2.1, 2.18], "O31–Mo(s)": [2.07, 2.08, 2.13]}, "own_bonds_Å": {"C2–C6": 1.5, "Mo1–O7": 2.08, "C6–O7": 1.3, "C6–C8": 1.44, "C8–C10": 1.55, "C10–C11": 1.51, "Mo1–O15": 2.1, "C10–O15": 1.42, "C16–C20": 1.5, "Mo1–O21": 2.07, "C20–O21": 1.29, "C20–C22": 1.4, "C22–C24": 1.4, "C24–C25": 1.5, "Mo1–O29": 2.1, "C24–O29": 1.28, "Mo1–O30": 2.23, "Mo1–O31": 2.06}, "bader_charge_e": -2.94, "bader_charges_e": {"Mo1": 1.7, "C2": 0.02, "C6": 0.68, "O7": -1.09, "C8": -0.53, "C10": 0.24, "C11": 0.03, "O15": -1.06, "C16": 0.01, "C20": 0.74, "O21": -1.12, "C22": -0.05, "C24": 0.75, "C25": 0.01, "O29": -1.11, "O30": -1.1, "O31": -1.08}, "work_function_eV": {"the_layer_alone": 3.69, "with_it": 3.41}, "wavenumbers_cm-1": "1109i 42 46 57 86 98 114 121 130 134 155 159 161 172 183 185 218 224 228 249 259 273 290 305 324 358 381 400 410 430 432 448 474 489 503 527 527 539 550 568 579 634 649 663 704 766 773 846 891 928 931 978 986 1001 1005 1012 1013 1019 1051 1095 1174 1247 1264 1279 1331 1335 1337 1339 1341 1370 1395 1412 1413 1416 1419 1425 1426 1435 1511 1514 2900 2909 2912 2920 2972 2975 2989 2997 3007 3014 3041 3045 3101", "to_the_nearest_spectators_Å": ["H14–H(l) 2.66", "O31–N(l) 2.86", "O30–N(l) 2.89"], "structure_Å": "Mo1 0.00 0.00 2.13; C2 3.67 -1.86 3.32; H3 3.92 -1.48 4.32; H4 3.16 -2.83 3.45; H5 4.60 -2.01 2.74; C6 2.77 -0.86 2.66; O7 1.62 -0.67 3.25; C8 3.17 0.04 1.61; H9 4.69 0.37 1.38; C10 2.72 1.50 1.93; C11 3.29 2.10 3.20; H12 2.85 1.62 4.09; H13 4.38 2.00 3.23; H14 3.05 3.18 3.23; O15 1.31 1.63 1.93; C16 -2.40 2.70 4.54; H17 -1.56 3.28 4.95; H18 -3.19 2.60 5.30; H19 -2.80 3.26 3.68; C20 -1.90 1.37 4.05; O21 -0.79 1.43 3.40; C22 -2.63 0.20 4.29; H23 -3.55 0.28 4.87; C24 -2.20 -1.09 3.92; C25 -3.02 -2.29 4.30; H26 -3.43 -2.74 3.38; H27 -3.85 -2.04 4.98; H28 -2.37 -3.05 4.78; O29 -1.14 -1.35 3.25; O30 -2.04 0.09 1.23; O31 0.43 -1.80 1.22; Mo(s) 0.83 1.71 -0.06; Mo(s) 1.91 -0.99 0.04; Mo(s) -1.79 1.69 -0.02; Mo(s) -0.84 -0.91 -0.16; Mo(s) 3.67 1.66 -0.02; Mo(s) 4.62 -0.88 -0.07; Mo(s) -3.54 -0.90 0.01; Mo(s) 0.07 -3.53 0.02; H(l) 1.52 5.10 2.21; N(l) 1.48 -4.47 1.20; N(l) -4.92 0.08 1.20"}}, "doubts": ["Some of these results are doubtful; see the notes after them."], "notes_on_the_results": {"doubts": ["In rev-vdW-DF2 1 of 4 starts of MoO2(acac)2* on the clean face didn't stay as they were. The lowest of those became MoO(acac)2* + O*, 0.04 eV below the given state, which may be short-lived."]}, "run_times": ["a search for a fragment's layers with the learned potential PET-MAD (158 atoms): 1,638 s on 16 vCPUs (AMD EPYC).", "anneals by molecular dynamics, and relaxations with a learned potential, and not DFT (116 atoms): 90 s on one shared H100.", "relaxations with a learned potential, and not DFT (116 atoms): 1 s on one shared H100.", "rev-vdW-DF2 relaxation of a slab in our DFT code, 4 runs (116 atoms): 128 to 155 s each on 16 vCPUs (AMD EPYC).", "rev-vdW-DF2 single point on a slab in our DFT code, with a search for lower electronic states, 3 runs (116 atoms): 83 to 622 s each on 16 vCPUs (AMD EPYC).", "a search for a fragment's poses with the learned potential PET-MAD (131 atoms): 2,301 s on 16 vCPUs (AMD EPYC).", "a search for a step's saddles with the learned potential PET-MAD, 2 runs (131 to 147 atoms): 603 to 2,160 s each on 16 vCPUs (AMD EPYC, Intel Xeon).", "a search for a fragment's poses among spectators with the learned potential PET-MAD (147 atoms): 3,275 s on 16 vCPUs (Intel Xeon).", "rev-vdW-DF2 search for a saddle and its ends in our DFT code, with the learned potential PET-MAD choosing the steps (147 atoms): 3,203 s on 16 vCPUs (AMD EPYC).", "r²SCAN+rVV10 single point on a slab in our DFT code, with a search for lower electronic states, 2 runs (116 to 147 atoms): 386 to 1,001 s each on 16 vCPUs (AMD EPYC, Intel Xeon).", "optB88-vdW single point on a slab in our DFT code, with a search for lower electronic states, 2 runs (116 to 147 atoms): 137 to 140 s each on 16 vCPUs (AMD EPYC).", "RPBE single point on a slab in our DFT code, with a search for lower electronic states, 2 runs (116 to 147 atoms): 105 to 367 s each on 16 vCPUs (AMD EPYC, Intel Xeon).", "a run of our DFT code that needed more memory (147 atoms): 385 s on 16 vCPUs (Intel Xeon).", "rev-vdW-DF2 single point on a slab in our DFT code, with a search for lower electronic states (147 atoms): 313 s on 32 vCPUs (AMD EPYC).", "rev-vdW-DF2 force constants of an adsorbate by finite differences in our DFT code, 6 runs (147 atoms): 1,233 to 2,442 s each on 16 vCPUs (AMD EPYC)."]}